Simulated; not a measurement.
{"formula": "La2CuIn3", "space_group": "Pmm2", "property": "Bader charges", "method": {"name": "r²SCAN, with Bader's analysis of the density", "program": "our DFT code", "known_error": "In our tests on over 100 crystals, our DFT code's and VASP's mean charges of an element differed by 0.01 e in the median, and by about 0.3 e at most, in perchlorates, where our DFT code's match a calculation with all the electrons."}, "notes": ["Sites are numbered by element in the order of the structure's list, and are given only where an element's atoms differ by 0.05 e or more.", "A Bader charge is not an oxidation state: in a salt it's usually smaller, and in an alloy it also counts how the atoms share the space.", "Our own script averages the atoms' charges, and gives any maximum of the density on a bond between two like atoms of a non-metal or metalloid to those atoms.", "Electrons between the atoms, as in an electride, count as an atom's unless the density has a maximum there."], "caution": "The crystal's structure or ground state is in some doubt; see the notes after the results.", "values": {"mean_charges_e": {"La": 1.38, "Cu": -0.61, "In": -0.72}, "charges_of_unlike_sites_e": {"In1": -0.68, "In2": -0.73, "In3": -0.74}, "mean_basin_volumes_Å3": {"La": 24.9, "Cu": 21.9, "In": 29.6}}, "structure": {"cell": {"a": 3.978, "b": 4.818, "c": 8.38}, "sites": [["La", "1a", 0, 0, 0], ["La", "1b", 0, 0.5, 0.4822], ["Cu", "1c", 0.5, 0, 0.3168], ["In", "1c", 0.5, 0, 0.6373], ["In", "1d", 0.5, 0.5, 0.1704], ["In", "1d", 0.5, 0.5, 0.8244]], "relaxed_in": "r²SCAN", "starting_structure": "a calculated one from the Alexandria database"}, "ground_state": {"method": "r²SCAN", "program": "our DFT code", "energy_above_hull_meV_per_atom": 28, "magnetic_order": "ferromagnetic", "kind_of_order_is_decided_in_this_method": false}, "notes_on_the_results": {"notes": ["The remaining notes are on the crystal's structure and ground state.", "The magnetic order is undecided, since the lowest states are too close to rank with confidence. DFT often gives a metal weak moments that the real one lacks, so this one's may not be real."]}, "run_times": {"this_property": ["Our DFT code, r²SCAN single point with Bader charges (6 atoms, 550 k-points, spin-polarised): 2.2 min on 4 vCPUs (AMD EPYC)."]}}